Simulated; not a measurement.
{"formula": "Ho3AlC", "space_group": "Pm-3m", "property": "optical response and colour of a metal", "method": {"name": "r²SCAN", "program": "our DFT code", "known_error": "In our tests on 21 metals, its reflectance near 633 nm missed the measured one by 4 percentage points in the median, but by 19 to 28 in copper, TiN and AuAl₂, and in an earlier test by 38 in VN."}, "notes": ["The spectrum is that of independent particles, without local fields or spin–orbit coupling. The free electrons' damping isn't calculated, but taken as 0.1 eV. The transitions between bands are smeared by 0.1 eV, and their lifetimes, which would smooth peaks and dips, are left out.", "A reflectance is a flat surface's at normal incidence, and the colour is that of its mirror reflection in daylight. They and ε are means over polarisations. The film is free-standing and has that mean ε, and the sunlight is AM1.5G. The sphere is far smaller than the wavelength, and a value for a range is a mean over photon energy. The dip is the lowest clear local minimum from 390 to 750 nm, and its place is only rough.", "The 4f electrons of Ho are held in the core, so every transition from or to them is missing.", "The remaining notes are on the crystal's structure and ground state.", "Ho is calculated as trivalent, with its 4f electrons held in the core, so their moment and levels are left out. Its PAW file is pslibrary's, regenerated with an added f projector that was set by agreement with VASP."], "caution": "Some of these results are doubtful; see the notes after them.", "structure": {"cell": {"a": 4.839}, "sites": [["Ho", "3c", 0, 0.5, 0.5], ["Al", "1a", 0, 0, 0], ["C", "1b", 0.5, 0.5, 0.5]], "relaxed_in": "r²SCAN", "starting_structure": "a calculated one from the Materials Project"}, "values": {"unscreened_plasma_energy_of_free_electrons_eV": null, "lowest_plasmon_eV": null, "interband_onset_eV": null, "reflectance_percent": {"450 nm": 54, "550 nm": 46, "633 nm": 44, "650 nm": 43}, "permittivity_at_633_nm": {"ε1": 13, "ε2": 15}, "dip_in_reflectance": {"wavelength_nm": 700, "reflectance_percent": 41}, "interband_ε2": {"0.5 eV": 28, "0.75 eV": 21, "1 eV": 17, "1.25 eV": 16, "1.5 eV": 14, "2 eV": 16, "3 eV": 17, "5 eV": 5.6}, "colour_CIELAB": {"L*": 74, "a*": 1, "b*": -6, "C*": 6}, "sunlight_absorbed_by_an_opaque_piece_percent": 54, "daylight_through_a_10_nm_film_percent": 25, "absorption_of_a_small_sphere_in_water_um2_per_um3": {"400 to 700 nm": 11, "700 to 1350 nm": 4.9}, "mean_interband_ε2_from_800_to_2500_nm": 18}, "ground_state": {"method": "r²SCAN", "program": "our DFT code", "energy_above_hull_meV_per_atom": 0, "magnetic_order_without_4f_moments": "none"}, "notes_on_the_results": {"notes": ["In this method it is a semimetal, whose few free carriers depend on how the Fermi level is smeared. Their plasma energy comes out about 0.9 eV, which is too rough to count as a value, and the plasmon gets none either.", "Up to 8 eV, the mean ε₂ of the transitions between bands has local peaks of 25 at 2.8 eV, 8.9 at 4.5 eV and 4.6 at 6.9 eV. It is already over 1 at 0.3 eV, the lowest energy that is looked at, so no onset is given.", "Between 0.5 and 5 eV, a small sphere of it in water absorbs with its most prominent peak at 4.04 eV, where its cross-section for each volume is 63 μm² per μm³ and ε is −2.4 + 6.7i. By 5 eV that cross-section has risen further, to 89. The sphere's plasmon needs ε₁ near −3.5 and a small ε₂.", "The remaining notes are on the crystal's structure and ground state.", "The ground state's bands, in r²SCAN, touch or overlap only slightly, and that functional can close a real gap."]}, "run_times": {"this_property": ["Our DFT code, r²SCAN single point with independent-particle optics (5 atoms, 9×9×9 k-mesh, 48 empty bands): 92 s on 4 vCPUs (AMD EPYC)."]}}